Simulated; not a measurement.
{"formula": "Ba2Pt4CuSb3", "space_group": "P-4m2", "property": "plasma frequency and Fermi velocity", "method": {"name": "r²SCAN", "program": "The DFT code and BoltzTraP2 26.3.1", "known_error": "In our tests on 28 metals, its plasma frequencies missed the measured ones by 13% in the median and were mostly too high, most of all in the magnets Fe and FeSn, at 1.7 and 2.6 times the measured."}, "notes": ["BoltzTraP2 interpolated the bands from 594 irreducible k-points. The sums over the Fermi surface are at 300 K, without spin–orbit coupling. The plasma frequency is Drude's, unscreened. All electrons are taken to have one mean free path λ, which isn't calculated. Correlations that make electrons heavier are left out."], "structure": {"cell": {"a": 4.69, "c": 10.516}, "sites": [["Ba", "2g", 0, 0.5, 0.2563], ["Pt", "1a", 0, 0, 0], ["Pt", "1b", 0.5, 0.5, 0], ["Pt", "2g", 0, 0.5, 0.6163], ["Cu", "1c", 0.5, 0.5, 0.5], ["Sb", "1d", 0, 0, 0.5], ["Sb", "2g", 0, 0.5, 0.8721]], "relaxed_in": "r²SCAN", "starting_structure": "a calculated one from the Alexandria database"}, "values": {"plasma_frequency_eV": 3.98, "rms_fermi_velocity_1e5_m_per_s": 5.75, "resistivity_times_mean_free_path_1e-16_ohm_m2": 18.5, "lowest_plasma_frequency_eV": 2.92, "highest_plasma_frequency_eV": 4.41, "resistivity_times_mean_free_path_along_best_axis_1e-16_ohm_m2": 15.1, "resistivity_times_mean_free_path_along_worst_axis_1e-16_ohm_m2": 34.2}, "ground_state": {"method": "r²SCAN", "program": "dft", "energy_above_hull_meV_per_atom": 26, "magnetic_order": "none"}, "notes_on_the_results": {"notes": ["The plasma frequency is 4.41 eV in the ab plane and 2.92 along c, with a root mean square of 3.98. On their own k-mesh, these sums have 0.42 states per eV and atom at the Fermi level.", "The resistivity times λ is 15.1 × 10⁻¹⁶ Ω m² in the ab plane and 34.2 along c, with a harmonic mean of 18.5."]}, "run_times": {"this_property": ["r²SCAN single point with band energies (10 atoms, 196 k-points, bands at 40 k-points): 27 s on 4 vCPUs (AMD EPYC).", "r²SCAN single point with band energies, 6 runs (10 atoms, 196 k-points): from 14 s (bands at 105 k-points) to 38 s (bands at 320 k-points) on 16 vCPUs (AMD EPYC), summing to 2.9 min.", "BoltzTraP2, band interpolation and Boltzmann transport, 4 runs (10 atoms, 6 bands): from 3 s (40 irreducible k-points) to 6 s (594 irreducible k-points) on 4 vCPUs, summing to 17 s.", "Together these used 50 vCPU-minutes."]}}